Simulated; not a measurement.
{"what": "the C 1s XPS line, atom by atom", "series": ["the C 1s line in this stack, by the atom's bonds and depth, with typical atoms of the commonest and the most unlike bondings"], "stack": "amorphous HfO₂ between Ti₃AlC(001) electrodes", "model": "The clean cell has 285 atoms and an area of 139 Å², with sides of 11.8 and 11.8 Å. It repeats the electrode and the oxide with no vacuum, so it's a shorted capacitor with two interfaces, whose outer planes of metal are 18.5 Å apart. The electrode is 5 atomic planes of cubic antiperovskite Ti₃AlC(001), ending in its planes of Ti and Al, as a stand-in for TiAlC. It has r²SCAN's lattice. The oxide has its exact formula, with no further oxygen for the electrode. So thin a glass lies partly in layers along the electrodes. The learned potential PET-MAD melted the oxide and cooled it over 19 ps to its bulk's density, with springs that kept the electrode whole and the layers from mixing. r²SCAN took the lowest of 3 such stacks, tried 14 local disturbances on it (none of the last round lowered it by over 0.06 eV), and relaxed its atoms and period. It is one model, and a real interface has many structures. A barrier comes from a straight line through the oxide's inner potentials, extended towards the metal, though in a glass they can bend. ", "method": "XPS binding energies by ΔSCF in VASP 6.6.1, with plane waves to 420 eV and PAW potentials, in the meta-GGA r²SCAN, the meta-GGA LAK and the GGA PBEsol, each self-consistent. A binding energy is the total energy with one core electron taken from one atom, less the ground state's, with the atoms held. The valence electrons relax about the hole. The hole is spherical and has no spin, and the other core electrons are frozen, so there are no multiplets, spin–orbit splittings, satellites or widths. The structures were relaxed beforehand in our DFT code's r²SCAN. The runs have the one k-point (¼, ¼, 0), 0.2 eV of Gaussian smearing and no spin. The electron goes to the Fermi level, so the cell stays neutral. The hole's periodic images are removed by this study's own model of a Gaussian charge between grounded plates, with the oxide's calculated optical permittivity. The metal's electrons screen the hole, partly on its own atom, whose gain is counted in the bands within about 1 eV of the Fermi level. Holes are made only in the metal and within about 5.5 Å of it, since in so small a cell a further one and its images can pull the oxide's conduction band down to the Fermi level. The PAW files are Al_GW, C, Hf_sv_GW, O and Ti_sv. Where mixing didn't settle, a run went on by direct minimisation, and any error from FEXCP is that first try's.", "known_errors": "Against measurements, this study's HSE06 values (r²SCAN's at metals) were off on average by 0.32 eV (28.4%) in 55 shifts of atoms at interfaces or defects (with the right sign in 50 of the 51 of 0.3 eV or more), 0.33 eV (12.1%) in 16 shifts between layers (with the right sign in 16 of the 16 of 0.3 eV or more) and 0.42 eV (42% of a typical shift of 1 eV) in 38 lines counted from another element's or from a metal's Fermi level. Our marks are 25% with nine right signs in ten for each of the first two groups, and 0.5 eV for the third. By those, the first misses. Without GeO₂'s values, whose miss led us to change Ge's PAW file, the first group was 0.29 eV (26.6%) off, and the first misses. 49 more measured values have no calculated one. A measured peak's assignment to a bonding is itself often inferred, and some were measured on another shell, as Ga's and Ge's 3d. As a test of the frozen core, HSE06's shifts between gas molecules were set against all-electron ΔSCF in PySCF: C 1s was, on average over 6 shifts, 0.09 eV (2%) off, mostly too large. The oxide's binding energies include this model's interface dipole, and are probably too high: against 18 measurements, such stacks' barriers for electrons in our DFT code's HSE06 were 0.8 eV off on average (25%) with oxidised interfaces and 1.3 eV (42%) with stoichiometric ones, mostly too low. In r²SCAN, in two stacks on Ru, a 4 × 4 mesh of k-points lowered the metal's line by 0.12 to 0.13 eV, which can be most of a metal atom's shift, and six of the oxide's by up to 0.06 eV (6% of a shift of 1 eV). In four stacks, twice the area moved eight of the oxide's lines by −0.07 to +0.12 eV. It raised most those whose hole draws part of an electron into the oxide, as happens where the barrier is low. ", "notes": ["With spin, our DFT code's r²SCAN gives some of the clean stack's atoms moments of up to 0.6 μB, which these runs lack."], "conventions": "A shift is positive where the binding energy is higher, and counts from a layer's mean line in the clean stack: C 1s from that of the electrode. A mean line is that of the layer's regular inner atoms, with their mean initial state and the mean screening of up to three of them. In the oxide they are those 3 to 5.5 Å from the metal, which screens them more than it would a thick film, and so unevenly that this zero is uncertain by a few tenths of an eV. A shift's initial-state part is that of the core's Kohn–Sham level in the ground state, and its final-state part is the rest, which comes from how the hole is screened. Each binding energy is calculated as a difference from the same line in a gas, and put on an absolute scale by the measured C 1s at 290.91 eV in CH₄ (as given in Huang, J. Chem. Theory Comput., 20, 7990, 2024). A shift uses no measured value. Bader charges are our DFT code's, in r²SCAN, without the hole. Atoms keep their numbers in the clean stack. A depth counts from the plane that divides two layers, which an interface's own atoms can lie on either side of.", "mean_lines": [{"line": "C 1s", "layer": "electrode", "inner_atoms": 16, "of_which_a_hole_counts_in_the_mean": 1, "shift_eV": "the zero", "C 1s binding energy from the Fermi level, eV": {"r²SCAN": 282.1, "LAK": 282.11, "PBEsol": 282.45}, "standard_deviation_of_their_initial_state_shifts_in_PBEsol_eV": 0.03}], "atoms_with_a_hole": [{"atom": "C33", "place": "2.0 Å into the electrode from the electrode's outer plane at interface 2", "bonds_angstrom": {"Ti32": 2.073, "Ti39": 2.076, "Ti50": 2.088, "Ti10": 2.091, "Ti34": 2.098, "Ti31": 2.117}, "bader_charge": -2.32, "C 1s shift, eV": {"r²SCAN": -0.01, "LAK": -0.01, "PBEsol": 0.0}, "parts_of_PBEsol's_shift_eV": {"initial_state": 0.0, "final_state": 0.0}, "C 1s binding energy from the Fermi level, eV": {"r²SCAN": 282.09, "LAK": 282.1, "PBEsol": 282.45}}], "PBEsol's initial-state shifts of all the C atoms, with no hole": [{"layer": "electrode", "bonded_to": "six Ti", "atoms": 16, "mean_eV": 0.0, "range_eV": [-0.06, 0.06]}], "median minutes for one hole on 32 CPUs, with each functional starting from the last one's orbitals": {"PBEsol": 25.0, "r²SCAN": 16.3, "LAK": 14.1}, "run_times": ["single points of the ground state in VASP, in PBEsol, then r²SCAN, then LAK (285 atoms): 4,732 s on 32 vCPUs (AMD EPYC).", "single points with a core hole in VASP, in PBEsol, then r²SCAN, then LAK (285 atoms): 3,330 s on 32 vCPUs (Intel Xeon)."]}